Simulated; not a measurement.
{"formula": "SiO2", "space_group": "I-43m", "property": "spin–orbit splittings at the band edges", "method": {"name": "r²SCAN with spin–orbit coupling", "program": "dft", "known_error": "In our tests on 11 semiconductors with no atom heavier than tellurium, r²SCAN's split-off energies were typically 5% under the measured ones (in Carrier and Wei, arXiv:cond-mat/0403409), while its gaps are usually too narrow, and its spin splittings have had only one test against measurement (Sakano et al., arXiv:1205.3005)."}, "notes": ["The bands, and so the gap, were made self-consistent with spin–orbit coupling, with no atom moved.", "The remaining notes are on the crystal's structure and ground state.", "A crystal with this formula and space group has been made, but this one began from another, predicted structure, and needn't have the same arrangement of atoms.", "The gap in r²SCAN is typically 20 to 30% too narrow, by our tests."], "caution": "The crystal's structure or ground state is in some doubt; see the notes after the results.", "structure": {"cell": {"a": 8.773}, "sites": [["Si", "12d", 0.25, 0.5, 0], ["O", "24g", 0.1452, 0.1452, 0.4596]], "relaxed_in": "r²SCAN", "starting_structure": "a calculated one from the Open Quantum Materials Database"}, "values": {"r²SCAN_gap_without_the_coupling_eV": 6.52, "r²SCAN_gap_with_the_coupling_eV": 6.52, "valence_top_at": "H", "conduction_bottom_at": "Γ", "valence_split_off_energy_eV": 0.016, "valence_spin_splitting_meV": 0, "conduction_spin_splitting_meV": 0, "conduction_spin_splitting_coefficient_α_eV_Å": "under 0.05"}, "measured": ["Measured on SiO2 (phase not stated): band gap 8.8 eV (approximate value).", "Measured on SiO2 (quartz, P3121): band gap 9.0 eV (approximate).", "Measured on SiO2 (amorphous, fused silica): band gap 9.0 eV (298 K)."], "ground_state": {"method": "r²SCAN", "program": "dft", "energy_above_hull_meV_per_atom": 16, "magnetic_order": "none"}, "notes_on_the_results": {"notes": ["Without the coupling, the valence edge at H is a threefold level. With it, the edge there is fourfold, counting spins, and a twofold level lies 16 meV lower, which is the split-off energy.", "Without the coupling, the conduction edge isn't a threefold level that lies clear of the other bands, so it gets no split-off energy.", "Spins at the valence edge: the band's two branches lie within 1 meV of each other. At H the level is fourfold, or nearly, so no one linear coefficient describes it.", "Spins at the conduction edge: the band's two branches lie within 1 meV of each other. Near Γ they have no splitting that is linear in k, or one with a coefficient under 0.05 eV Å.", "The remaining notes are on the crystal's structure and ground state.", "The crystal lies 16 meV per atom above another structure of this formula, a measured one (COD 9005017) in space group P3_221."]}, "run_times": {"this_property": ["r²SCAN+SOC single point with band energies (18 atoms, 3×3×3 k-mesh, with a search for the band edges over many further k-points): 30 s on 16 vCPUs (Intel Xeon)."]}}